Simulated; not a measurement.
{"formula": "Ba5SiBi2", "space_group": "Pnma", "property": "refractive index and optical absorption", "method": {"name": "r²SCAN with spin–orbit coupling, by independent particles, with the shift that would give HSE06's gap without the coupling, and without excitons, local fields or phonons", "program": "dft", "known_error": "In our tests it missed 15 measured gaps of compounds of Tl, Pb or Bi by 0.4 eV on average, mostly too low, and eight refractive indices were 4% too high."}, "notes": ["Each transition is smeared by 0.1 eV, which limits how well an onset is placed.", "The remaining notes are on the crystal's structure and ground state.", "Without spin–orbit coupling, the gap in r²SCAN+rVV10 of a compound of Pb, Bi or Po can be far wider than the real one, as it is in PbTe and Bi₂Te₃.", "With spin–orbit coupling a gap in r²SCAN+rVV10 is usually too narrow, so it needn't be nearer the real one than the gap without."], "caution": "The crystal's structure or ground state is in some doubt; see the notes after the results.", "values": {"refractive_index_at_long_wavelengths": 3.67, "electronic_permittivity": 13.5, "refractive_index_at_589_nm": 3.2, "refractive_index_at_589_nm_by_polarisation": {"along a": 3.46, "along b": 3.0, "along c": 3.14}, "birefringence_at_long_wavelengths": 0.257, "birefringence_at_589_nm": 0.459, "abbe_number": null, "onset_of_direct_absorption_at_1_per_μm_eV": 0.73, "onset_above_band_gap_eV": 0.1, "onset_of_direct_absorption_at_10_per_μm_eV": 1.18, "direct_absorption_at_589_nm_per_μm": 42, "efficiency_of_an_ideal_solar_cell_0.5_μm_thick_by_direct_absorption_percent": 19.1}, "structure": {"cell": {"a": 14.158, "b": 10.517, "c": 8.969}, "sites": [["Ba", "4c", 0, 0.25, 0.0594], ["Ba", "4c", 0.2002, 0.25, 0.6472], ["Ba", "4c", 0.2846, 0.25, 0.1695], ["Ba", "8d", 0.074, 0.5264, 0.3195], ["Si", "4c", 0.0112, 0.25, 0.4405], ["Bi", "8d", 0.1684, 0.006, 0.9367]], "relaxed_in": "r²SCAN+rVV10", "starting_structure": "a guess, made by putting other elements into another crystal's structure, and relaxing or resizing it with learned potentials"}, "ground_state": {"method": "r²SCAN+rVV10", "program": "dft", "energy_above_hull_meV_per_atom": 0, "magnetic_order": "none"}, "notes_on_the_results": {"notes": ["Every transition is moved up by 0.10 eV, which without the coupling would make the least direct gap 0.90 eV, as in HSE06. The coupling narrows r²SCAN's least direct gap by 0.27 eV, to 0.53 eV, which the shift makes 0.63 eV. It narrows r²SCAN's band gap by 0.23 eV, and the same change turns the 0.86 eV in HSE06 into 0.63 eV.", "Some polarisation reaches 1 per μm at 0.63 eV, and at 0.89 eV all of them do, a spread of 0.26 eV. By axis, it is first reached at 0.86 eV along a, 0.63 eV along b and 0.89 eV along c.", "Up to 8 eV, the mean ε₂, smoothed by 0.1 eV, has a peak of 14 at 1.5 eV.", "Light of 589 nm lies above the direct gap, so the index there is the real part of a complex one, which we haven't tested and which can change fast with the wavelength. The mean index doesn't rise from 656 nm to 486, where it is 3.47 and 2.64, so it has no Abbe number.", "Sunlight (AM1.5G) offers 61.3 mA/cm² above the band gap of 0.63 eV, of which a film 500 nm thick on a mirror, with no reflection at its front, absorbs 58.1. With only the radiative loss of a perfect absorber with that gap, a film's efficiency would be 19.1%.", "Without the coupling, by the same functional and shift, absorption would reach 1 per μm at 0.94 eV, which is 0.08 eV above its band gap of 0.86 eV; at 589 nm the absorption would be 41 per μm and the index 3.33; a film's efficiency would be 27.0%.", "The remaining notes are on the crystal's structure and ground state.", "The ground state's band edges weren't searched for again with spin–orbit coupling, so its gap with that may be too wide."]}, "run_times": {"this_property": ["r²SCAN single point (32 atoms, 8 k-points): 19 s on 4 vCPUs (AMD EPYC).", "r²SCAN single point (32 atoms, 36 k-points): 20 s on 16 vCPUs (AMD EPYC).", "r²SCAN single point with band energies, 3 runs (32 atoms, 24 k-points): from 21 s (bands at 7 k-points) to 56 s (bands at 55 k-points) on 16 vCPUs (AMD EPYC), summing to 99 s.", "HSE06 single point with band energies (32 atoms, 4 k-points, bands at 8 k-points): 48 s on 32 vCPUs (AMD EPYC).", "r²SCAN+SOC single point with band energies (32 atoms, 18 k-points, with a search for the band edges over many further k-points): 99 s on 16 vCPUs (AMD EPYC).", "r²SCAN+SOC ground state and band symmetries (32 atoms, 32 k-points): 28 min on 16 vCPUs (AMD EPYC).", "r²SCAN+SOC single point with independent-particle optics (32 atoms, 24 k-points, 192-point k-mesh for the optics, 976 bands): 33 min on 16 vCPUs (AMD EPYC).", "r²SCAN single point with independent-particle optics, 2 runs (32 atoms, 24 k-points, 488 bands): 1.8 min (12-point k-mesh for the optics, k·p interpolation between the k-points) and 3.0 min (192-point k-mesh for the optics) on 16 vCPUs (AMD EPYC).", "Together these used 19 vCPU-hours."]}}